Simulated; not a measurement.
{"material": "amorphous Zn₅₆Mg₂₀Sn₁₆Ga₈ oxide", "family": "amorphous oxide semiconductors", "design": {"base": "Zn", "second": "Sn", "second_percent": 16, "third": "Mg", "third_percent": 20, "fourth": "Ga", "fourth_percent": 8}, "nominal_atomic_percent": {"Ga": 3.64, "Mg": 9.09, "O": 54.55, "Sn": 7.27, "Zn": 25.45}, "method": "One cell of this glass, which learned potentials quenched from the melt and DFT then relaxed. One cell's values scatter about the glass's. Springs kept the hot anions from pairing. So fast a quench leaves more disorder than a real glass has, and the composition may really crystallise or unmix. VASP then calculated the cells in r²SCAN+rVV10 at one k-point, without spin. A cell counts as relaxed if no force is over 0.15 eV/Å. A learned potential proposes how the ions follow a strain or a field, and directions in which it slides are pinned. That can leave one cell's modulus a fifth too high. The moduli are Voigt's averages, an upper bound. Neighbours are counted within 1.32 times the cation's usual distance to its three nearest anions, and their means are over the cations. The mean bond length averages each kind of bond's median. The formation energy is from the elements' crystals and molecules, whose runs had their own cutoff and k-meshes, with no correction. The electrons' responses are plain r²SCAN's. ε∞ is from our DFT code, by perturbation theory on a 3×3×3 mesh, with the cells as VASP had relaxed them. The ions' part of κ is VASP's, with Born charges from a finite field at one k-point. The spectrum is VASP's, of independent electrons on a 3×3×3 mesh, with the empty bands raised by HSE06's shift. Tauc's line is fitted where α is 30,000 to 200,000 per cm, and no gap is given where it ends well below the cells' lowest transitions. The index is at 633 nm, from our DFT code's ε∞, with that spectrum's dispersion.", "check_against_measurements": {"summary": "Against measurements on dense films and bulk glasses of oxides and oxynitrides, this method's mean error, and its root-mean-square error in a change, were: density 1% low and 5% (45 cases); Young's modulus 18% low and 21% (29 cases); index 1% high and 3% (34 cases); dielectric constant κ 3% low and 37% (76 cases); Tauc gap 13% low and 23% (31 cases, and 1 with no value). Over amorphous materials of all sorts, they were 1% high and 2% for 50 bond lengths, and 1% high and 13% for 53 coordination numbers. No formation energy or thermal conductivity was compared. Those cases had ε∞ from VASP's finite field at one k-point, so the index and κ with our DFT code's ε∞ haven't been compared with measurements.", "properties": {"density": {"bar": "met", "least_change_taken_as_resolved": "12%"}, "Young's modulus": {"bar": "missed, with an error in a change of 21% (23% among films), against a bar of 11% and 64% for predicting no change", "least_change_taken_as_resolved": "26%"}, "refractive index": {"bar": "missed, with an error in a change of 4.1% among films, against a bar of 3.5% and 19% for predicting no change", "least_change_taken_as_resolved": "7%"}, "dielectric constant κ": {"bar": "missed, with an error in a change of 37% (45% among films), against a bar of 15% and 90% for predicting no change", "least_change_taken_as_resolved": "57%"}, "mean bond length": {"bar": "missed, with an error in a change of 2.7% among films, against a bar of 2% and 22% for predicting no change", "least_change_taken_as_resolved": "4%"}, "mean coordination number": {"bar": "missed, with an error in a change of 13% (15% among films), against a bar of 10% and 69% for predicting no change", "least_change_taken_as_resolved": "17%"}}}, "atoms_in_the_cell": {"Ga": 2, "Mg": 9, "O": 53, "Sn": 8, "Zn": 25}, "density_g_per_cm3": 5.409, "youngs_modulus_gpa": 115.458, "mean_coordination": 4.659, "mean_bond_length_angstrom": 2.01, "formation_energy_ev_per_atom": -1.881, "static_dielectric_constant": 12.458, "refractive_index": 2.038, "bulk_modulus_gpa": 105.177, "shear_modulus_gpa": 43.832, "electronic_dielectric_constant": 3.959, "hse06_gap_between_levels_at_gamma_ev": 2.64, "failures": [], "structure_from_the_learned_potential": {"cubic_cell_side_angstrom": 10.54, "positions_angstrom": {"Ga": [[8.221, 0.496, 4.883], [4.692, 8.725, 10.326]], "Mg": [[3.148, 9.082, 2.869], [8.158, 8.123, 2.546], [9.546, 10.109, 7.781], [1.822, 4.573, 9.113], [9.8, 7.206, 0.178], [0.517, 5.327, 5.875], [9.197, 6.19, 7.916], [1.324, 2.592, 0.882], [0.65, 6.387, 3.267]], "O": [[1.727, 10.16, 4.435], [2.408, 3.159, 7.938], [9.255, 9.743, 2.713], [4.221, 0.961, 6.491], [5.926, 7.707, 9.473], [6.859, 9.724, 5.53], [1.05, 7.787, 10.118], [2.098, 2.73, 2.724], [4.219, 7.759, 4.01], [3.205, 9.08, 9.207], [3.013, 6.086, 9.606], [5.063, 4.322, 7.013], [7.579, 0.951, 0.765], [3.677, 7.295, 6.988], [5.235, 2.257, 1.482], [3.057, 3.519, 0.141], [4.43, 2.931, 4.432], [6.411, 9.058, 2.531], [8.332, 3.845, 1.605], [6.009, 4.692, 10.19], [7.083, 6.447, 1.895], [5.394, 1.935, 8.86], [9.768, 6.743, 2.05], [2.217, 1.146, 10.104], [8.799, 5.872, 9.78], [2.165, 5.731, 2.332], [9.544, 9.941, 5.705], [10.373, 10.361, 9.677], [1.111, 7.083, 4.999], [7.523, 10.443, 8.264], [1.451, 9.19, 7.287], [9.295, 4.691, 6.609], [3.952, 7.926, 1.274], [2.679, 4.829, 5.122], [8.434, 8.604, 0.265], [7.41, 1.848, 6.051], [7.087, 6.543, 7.064], [0.375, 3.513, 9.964], [9.086, 8.153, 7.751], [10.304, 4.759, 3.948], [4.801, 5.022, 2.169], [7.191, 1.308, 3.437], [7.207, 4.382, 4.128], [9.763, 1.654, 4.224], [7.976, 3.063, 8.846], [8.303, 7.006, 4.381], [10.361, 1.39, 1.52], [0.882, 5.958, 7.792], [10.208, 1.457, 7.398], [4.87, 10.488, 0.329], [1.627, 9.551, 1.72], [4.372, 0.047, 3.31], [1.909, 2.231, 5.358]], "Sn": [[8.524, 5.402, 2.997], [3.294, 4.272, 3.212], [2.132, 7.449, 8.267], [9.211, 10.361, 0.801], [1.637, 9.772, 10.323], [5.967, 0.414, 2.041], [3.529, 3.139, 6.332], [4.128, 1.855, 10.343]], "Zn": [[3.104, 1.243, 4.08], [6.135, 0.561, 6.98], [7.656, 5.37, 5.69], [2.375, 6.843, 0.814], [7.029, 6.351, 10.458], [5.519, 9.155, 4.354], [3.067, 6.81, 5.212], [6.169, 3.76, 8.479], [4.228, 5.051, 0.164], [6.361, 2.741, 4.628], [5.301, 7.005, 2.487], [9.062, 3.985, 10.19], [6.34, 3.886, 1.484], [7.229, 1.371, 9.448], [0.893, 2.11, 8.657], [0.438, 0.052, 3.027], [8.787, 2.173, 2.514], [7.569, 8.609, 8.936], [0.573, 8.809, 5.456], [0.595, 3.047, 4.006], [8.835, 2.855, 7.074], [0.473, 0.957, 5.711], [5.261, 6.339, 7.388], [8.031, 8.153, 6.023], [2.962, 10.244, 6.946]]}}, "structure_relaxed_by_dft": {"cubic_cell_side_angstrom": 10.518, "positions_angstrom": {"Ga": [[8.319, 0.403, 4.7], [4.665, 8.736, 10.302]], "Mg": [[3.096, 9.159, 2.857], [8.11, 8.135, 2.598], [9.592, 10.062, 7.758], [1.814, 4.537, 9.146], [9.753, 7.177, 0.221], [0.3, 5.401, 5.845], [9.003, 6.13, 7.922], [1.3, 2.585, 0.877], [0.681, 6.343, 3.248]], "O": [[1.772, 10.129, 4.404], [2.531, 3.153, 7.988], [9.175, 9.803, 2.8], [4.447, 0.127, 6.144], [5.873, 7.68, 9.411], [7.027, 9.607, 5.341], [1.004, 7.753, 10.108], [2.034, 2.761, 2.692], [4.17, 7.834, 3.993], [3.175, 9.052, 9.171], [2.986, 6.091, 9.557], [4.994, 4.584, 7.057], [7.526, 0.959, 0.674], [3.591, 7.446, 7.0], [5.194, 2.29, 1.422], [3.023, 3.543, 0.164], [4.45, 2.929, 4.556], [6.359, 9.062, 2.48], [8.312, 3.87, 1.606], [5.969, 4.699, 10.151], [7.057, 6.465, 1.928], [5.312, 1.959, 8.702], [9.741, 6.753, 2.091], [2.192, 1.156, 10.073], [8.746, 5.853, 9.802], [2.166, 5.689, 2.279], [9.622, 9.936, 5.711], [10.298, 10.324, 9.671], [1.079, 7.061, 4.997], [7.547, 10.362, 8.229], [1.37, 9.12, 7.348], [9.13, 4.687, 6.586], [3.914, 7.95, 1.266], [2.698, 4.917, 5.002], [8.4, 8.581, 0.316], [7.465, 1.75, 5.972], [7.044, 6.589, 7.095], [0.353, 3.49, 9.931], [9.121, 8.091, 7.759], [10.276, 4.743, 3.964], [4.822, 5.041, 2.17], [7.201, 1.339, 3.352], [7.14, 4.373, 4.124], [9.83, 1.648, 4.194], [7.913, 3.064, 8.785], [8.27, 6.962, 4.399], [10.318, 1.393, 1.497], [0.845, 5.812, 7.753], [10.217, 1.463, 7.392], [4.863, 10.512, 0.249], [1.557, 9.525, 1.689], [4.349, 0.12, 3.226], [1.993, 2.264, 5.436]], "Sn": [[8.491, 5.402, 3.03], [3.32, 4.193, 3.115], [1.964, 7.366, 8.264], [9.148, 10.359, 0.829], [1.595, 9.763, 10.265], [5.939, 0.445, 1.986], [3.449, 3.511, 6.295], [4.1, 1.897, 10.241]], "Zn": [[3.343, 1.029, 4.589], [6.275, 0.354, 6.819], [7.436, 5.378, 5.701], [2.354, 6.863, 0.817], [6.986, 6.339, 10.493], [5.41, 9.291, 4.414], [3.054, 6.873, 5.183], [6.129, 3.796, 8.411], [4.201, 5.083, 0.183], [6.39, 2.68, 4.62], [5.289, 7.087, 2.515], [9.013, 3.942, 10.15], [6.331, 3.878, 1.461], [7.144, 1.359, 9.326], [0.95, 2.1, 8.615], [0.473, 0.132, 3.025], [8.808, 2.233, 2.515], [7.598, 8.563, 8.949], [0.637, 8.808, 5.454], [0.667, 3.053, 4.044], [8.801, 2.81, 7.016], [0.562, 0.951, 5.736], [5.226, 6.572, 7.62], [8.111, 8.116, 6.015], [3.27, 9.599, 7.091]]}}, "run_times": ["r²SCAN response to a field in our DFT code, 4 runs (97 to 101 atoms): 25 to 33 s each on one H100."]}